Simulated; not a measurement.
{"formula": "PdSiS3", "space_group": "C2/m", "property": "surface energy and band edges", "of": {"face": "(0 0 1)", "termination": "S, with Si at 1.31 Å beneath it as cut"}, "method": {"name": "r²SCAN+rVV10 on a slab, with HSE06 for the band edges that are marked so", "program": "dft", "known_error": "In our tests on ten faces, ionisation energies were on average 0.4 eV off in HSE06 and 0.8 in r²SCAN, and up to 1.1 and 1.7 too low (MgO), and seven faces' affinities 0.3 and 0.4 eV off on average, and up to 0.9 and 1.2; the surface energy is untested."}, "notes": ["Layers, chains or molecules can stay where the learned potential left them, with forces under the limit, so the outer atoms' moves are unsure.", "The cut breaks no bond between nearest neighbours.", "The slab is bare and stoichiometric. A learned potential (PET-OMat) chose its cut and starting positions, from which r²SCAN+rVV10 relaxed it, with its middle held. A reconstruction may have been missed.", "The remaining notes are on the crystal's structure and ground state.", "The gap in r²SCAN+rVV10 is typically 20 to 30% too narrow, by our tests."], "structure": {"cell": {"a": 14.015, "b": 3.403, "c": 9.081, "beta": 106.8}, "sites": [["Pd", "4i", 0.1103, 0, 0.4735], ["Si", "4i", 0.4153, 0, 0.196], ["S", "4i", 0.1262, 0, 0.9548], ["S", "4i", 0.3251, 0, 0.3495], ["S", "4i", 0.4264, 0, 0.71]], "relaxed_in": "r²SCAN+rVV10", "starting_structure": "a calculated one, made by putting other elements into a structure from the Materials Project or the Crystallography Open Database and relaxing it with the learned potential PET-OMat", "slab": {"atoms": 30, "thickness_A": 26.1, "surface_cell": {"a": 3.4, "b": 7.21, "gamma": 103.6}}}, "values": {"surface_energy_J_per_m2": 0.15, "ionisation_energy_eV": 6.18, "electron_affinity_eV": 4.85, "ionisation_energy_hse06_eV": 6.84, "electron_affinity_hse06_eV": 4.5, "gap_at_face_eV": 1.33, "tensile_surface_stress_averaged_over_directions_N_per_m": 0.1, "outer_atoms_move_out_from_slab_middle_A": {"S": -0.01}}, "ground_state": {"method": "r²SCAN+rVV10", "program": "dft", "energy_above_hull_meV_per_atom": 16, "magnetic_order": "none"}, "run_times": {"this_property": ["The learned potential PET-OMat, first guess at the structure, which DFT may not use (10 atoms): 10 s on 4 vCPUs (Intel Xeon).", "The learned potential PET-OMat, screening and relaxations of candidate slabs, 3 runs (at most 128 atoms): from 28 s (1 face) to 3.9 min (15 faces) on 16 vCPUs (AMD EPYC), summing to 4.9 min.", "r²SCAN+rVV10 relaxation in a fixed cell, 3 runs (cell with vacuum): from 29 s (20 atoms, 10 k-points, 4 steps) to 47 s (20 atoms, 15 k-points, 9 steps) on 4 vCPUs (Intel Xeon), summing to 1.9 min.", "r²SCAN+rVV10 single point, 6 runs: from 5 s (10 atoms, 54 k-points) to 39 s (30 atoms, 18 k-points, cell with vacuum) on 4 vCPUs (Intel Xeon), summing to 1.9 min.", "r²SCAN+rVV10 relaxation in a fixed cell, 3 runs (cell with vacuum): from 10 s (30 atoms, 10 k-points, 2 steps) to 30 s (40 atoms, 10 k-points, 4 steps) on 16 vCPUs, summing to 56 s.", "r²SCAN+rVV10 single point, 3 runs (18 k-points, cell with vacuum): from 10 s (30 atoms) to 23 s (40 atoms) on 16 vCPUs (Intel Xeon), summing to 50 s.", "r²SCAN+rVV10 single point, 3 runs (8 k-points, cell with vacuum): from 13 s (20 atoms) to 26 s (30 atoms) on 4 vCPUs (Intel Xeon), summing to 56 s.", "r²SCAN+rVV10 single point with band energies, 3 runs (18 k-points, cell with vacuum): from 18 s (30 atoms, bands at 23 k-points) to 57 s (40 atoms, bands at 25 k-points) on 16 vCPUs (Intel Xeon), summing to 1.8 min.", "r²SCAN+rVV10 single point with band energies, 2 runs (10 atoms, bands at 1 k-point): 5 s (36 k-points) and 6 s (81 k-points) on 4 vCPUs (Intel Xeon).", "HSE06 single point with band energies (10 atoms, 81 k-points, bands at 4 k-points): 14 s on 16 vCPUs (AMD EPYC).", "HSE06 single point, 3 runs (8 k-points, cell with vacuum): from 23 s (20 atoms) to 48 s (30 atoms) on 16 vCPUs (Intel Xeon), summing to 97 s.", "Together these used 3.1 vCPU-hours.", "These runs were for 3 cuts of its faces together."]}}